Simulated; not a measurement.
{"formula": "CsPbI3", "space_group": "Pnma", "property": "relaxed structure and ground state", "method": {"name": "r²SCAN+D3", "program": "dft", "in_general": "The crystal is relaxed with density functional theory in a plane-wave PAW code, using r²SCAN+D3, with spin. That is r²SCAN, a meta-GGA functional, with the D3(BJ) correction for dispersion forces. DFT starts from a learned potential's guess (PET-MAD or PET-OMat) where that lies near the starting structure, and from the starting structure too where the guess goes far. A few collinear magnetic orders are tried wherever a moment survives, and the relaxation keeps the starting symmetry unless such an order lowers it. All this is at 0 K, for perfectly ordered crystals, without zero-point energy, spin–orbit coupling or a Hubbard U. D3 adds an attraction between pairs of atoms, whose strength goes by their elements and their numbers of neighbours. It is used with Becke–Johnson damping and without its three-body term. D4 has one, but its pair terms differ too, since they depend on charges and have other fitted numbers. In the binding between layers, chains or molecules, that difference outweighed the triples in about half of 38 crystals that we compared. For some elements the pairs' strength can change abruptly with the number of neighbours, which put steps of up to 75 meV per atom in the energies of their measured crystals as we scaled the cells. Such steps turned up with Cr, Mn, Fe, Co, Ni, Ge, Mo, Tc, Ru, Pd, In, Sn, W, Re, Tl and Pb, though seldom with some of them.", "caveats": ["Spin–orbit coupling, which is left out, may narrow this gap. In our tests on 186 insulators with lead, pooled over methods from PBE and r²SCAN to hybrids and G₀W₀, it took 0.3 eV off the gap in the median, and up to 1.4.", "Two forms have this group. This is the black perovskite, and the yellow form is calculated apart."]}, "notes": ["The dispersion term of r²SCAN+D3 can change abruptly with an atom's number of neighbours. As we scaled measured crystals' cells, this put steps of up to 6 meV per atom in the energies of some with Pb. We didn't check this crystal or its elements' references for such a step. One could make its cell and energy wrong."], "structure": {"cell": {"a": 9.045, "b": 12.483, "c": 8.396}, "sites": [["Cs", "4c", 0.0852, 0.25, 0.466], ["Pb", "4a", 0, 0, 0], ["I", "4c", 0.4961, 0.25, 0.5826], ["I", "8d", 0.1925, 0.5395, 0.684]], "relaxed_in": "r²SCAN+D3", "starting_structure": "a measured one from the Crystallography Open Database", "before_relaxation": {"space_group": "Pnma", "cell": {"a": 8.864, "b": 12.484, "c": 8.578}, "sites": [["Cs", "4c", 0.0616, 0.25, 0.4799], ["Pb", "4a", 0, 0, 0], ["I", "4c", 0.497, 0.25, 0.5646], ["I", "8d", 0.1987, 0.5327, 0.6955]]}}, "values": {"volume_Å3_per_atom": 47.4, "density_g_per_cm3": 5.05, "formation_energy_eV_per_atom": -1.181, "band_gap_eV": 2.09, "least_direct_gap_eV": 2.09, "magnetic_order": "none"}, "measured": ["Measured at 295 K: a = 8.864 Å, b = 12.484 Å and c = 8.578 Å (Straus et al., Journal of the American Chemical Society, 2019; COD 4127359). The relaxed volume is 0.1% smaller. In the measured cell, the relaxed fractional coordinates put every atom within 0.25 Å of its measured place."], "notes_on_the_results": {"notes": ["Relaxed CsPbI₃: space group Pnma, 20 atoms in the primitive cell, 47.40 Å³ per atom, 5.05 g/cm³", "Neighbours: Cs has 9 I (8 at 3.84 to 4.17 and 1 at 4.68 Å) [1 more I at 5.42 Å]. Pb has 6 I (2 at 3.20, 2 at 3.21 and 2 at 3.22 Å) [PbI₆ octahedron]. I1 has 2 Pb at 3.20 Å (155° apart) and 3 Cs (1 at 3.84, 1 at 3.87 and 1 at 4.68 Å). I2 has 2 Pb at 3.21 and 3.22 Å (147° apart) and 3 Cs (1 at 3.85, 1 at 4.07 and 1 at 4.17 Å).", "DFT ends in this structure both from the starting structure and from a learned potential's guess.", "Formation energy: −1.181 eV per atom, from bcc Cs (space group Im-3m), fcc Pb (space group Fm-3m) and solid I₂ (space group Cmce).", "Magnetism: no moments survive from a start with parallel spins.", "Band gap (r²SCAN+D3): 2.09 eV, direct, at Γ. Spin–orbit coupling, which is left out, may narrow this gap. In our tests on 186 insulators with lead, pooled over methods from PBE and r²SCAN to hybrids and G₀W₀, it took 0.3 eV off the gap in the median, and up to 1.4."]}, "run_times": {"this_calculation": ["r²SCAN+D3 single point, 2 runs (20 atoms, spin-polarised): 2.0 min (12 k-points) and 2.5 min (18 k-points) on 4 vCPUs (Intel Xeon).", "r²SCAN+D3 relaxation, 2 runs (20 atoms): 21 s (12 k-points, 5 steps) and 27 s (54 k-points, 3 steps) on 16 vCPUs (Intel Xeon).", "r²SCAN+D3 relaxation (20 atoms, 8 k-points, 5 steps): 84 s on 4 vCPUs (Intel Xeon).", "r²SCAN+D3 single point with band energies (20 atoms, 18 k-points, bands at 47 k-points): 34 s on 16 vCPUs (Intel Xeon).", "r²SCAN+D3 single point with band energies (20 atoms, 18 k-points, bands at 4 k-points): 43 s on 4 vCPUs (Intel Xeon).", "s-dftd3, D3 dispersion energies at several volumes (20 atoms): 1 s on 4 vCPUs (Intel Xeon).", "Together these used 49 vCPU-minutes."]}}